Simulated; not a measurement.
{"material": "amorphous Sc₀.₇Zr₀.₃O₁.₆₅ on Si", "family": "amorphous insulators on silicon, germanium and other cubic channels", "design": {"channel": "Si", "host": "Sc", "guest": "Zr", "share": 0.3, "nitrogen": 0}, "what": "one cell of amorphous Sc₀.₇Zr₀.₃O₁.₆₅", "formula": "Sc28Zr12O66", "method": "Quenched from the melt with the learned potential PET-MAD, which also gave the vibrations, and relaxed with its cell in r²SCAN (our DFT code). The gap with vibrations is from one snapshot, so its difference from the gap at rest is noisy. A gap is at Γ. It passes over one filled level for every 20 anions, and up to as many empty ones that are spread over fewer than ten atoms. The optical permittivity is from r²SCAN in VASP.", "check_against_measurements": {"summary": "This method failed its check, against internal photoemission from one group on 12 channels and photoemission from seven groups on silicon. Between channels, a change in the insulator's conduction edge over the channel's valence edge was 0.68 eV off (root mean square), where 0.5 was allowed and predicting no change gives 0.70. A change of insulator was 0.69 eV off for electrons, against 0.64, and 0.87 for holes, against 0.92. Without silica, both were about twice as far off as predicting no change. Against internal photoemission, the conduction edges of insulators other than silica lay 0.5 eV too low on silicon, on average, and 0.5 eV too high on germanium. Barriers for holes were 0.7 eV too high on average, and Al₂O₃'s and HfO₂'s on silicon 0.9 to 2.3 eV too high. Nine of the alloy channels weren't compared, SiGe among them. The channel's gap, which the barrier for electrons subtracts, is unchecked, as are the density, the permittivity and the bonds.", "properties": {}}, "caveats": ["By our own rule, a cell is partly crystallised if its cations' strongest Bragg peak is over half a perfect crystal's. Glassy ones have 0.15 to 0.4 of it, and some lie between.", "The hybrid's gaps of these glasses can miss those of real films by about 2 eV either way. Silica's is 9.9 eV against a measured 8.9 (Afanas'ev and Stesmans, 2000)."], "quench_ps": 13.8, "partly_crystallised": false, "density_g_cm3": 4.27, "optical_permittivity_zz": 4.255, "gap_ev": {"r2scan": 4.068, "hse06": 5.143, "dielectric_dependent_pbe0": 5.768, "dielectric_dependent_pbe0_with_vibrations": 5.468}, "cations": {"Sc": {"anions_around": 6.0, "median_bond_angstrom": 2.109}, "Zr": {"anions_around": 6.667, "median_bond_angstrom": 2.136}}, "largest_force_left_ev_angstrom": 0.058, "structure_from_learned_potential": {"lattice_angstrom": [[11.04, 0.0, 0.0], [0.0, 11.04, 0.0], [0.0, 0.0, 11.04]], "sites_fractional": [["Sc", 0.832, 0.4895, 0.4311], ["O", 0.4584, 0.8869, 0.9041], ["O", 0.5678, 0.9376, 0.6978], ["Sc", 0.8159, 0.8032, 0.4501], ["Zr", 0.7669, 0.3974, 0.9831], ["O", 0.8129, 0.6471, 0.5532], ["O", 0.2524, 0.0904, 0.2381], ["Zr", 0.0364, 0.4833, 0.1637], ["O", 0.5914, 0.4238, 0.9138], ["O", 0.3453, 0.4679, 0.6481], ["O", 0.1365, 0.3813, 0.0461], ["O", 0.7963, 0.9647, 0.7864], ["O", 0.8419, 0.174, 0.6641], ["O", 0.6384, 0.1407, 0.5022], ["Zr", 0.9479, 0.3639, 0.6995], ["Sc", 0.3134, 0.661, 0.2937], ["Zr", 0.3373, 0.9428, 0.3094], ["O", 0.4363, 0.0253, 0.4386], ["Sc", 0.6535, 0.8637, 0.8545], ["Sc", 0.9999, 0.6343, 0.6136], ["O", 0.6681, 0.5519, 0.3521], ["Sc", 0.4769, 0.0825, 0.8059], ["Sc", 0.5847, 0.1246, 0.0907], ["Zr", 0.4561, 0.3882, 0.7887], ["O", 0.1818, 0.149, 0.9945], ["O", 0.2035, 0.8143, 0.34], ["O", 0.3038, 0.0639, 0.7637], ["Sc", 0.1749, 0.4587, 0.434], ["O", 0.134, 0.8955, 0.9398], ["O", 0.8133, 0.7898, 0.2601], ["O", 0.1448, 0.5837, 0.2994], ["O", 0.0741, 0.2341, 0.6595], ["Sc", 0.2521, 0.2169, 0.6862], ["Sc", 0.2543, 0.8928, 0.7777], ["O", 0.2926, 0.8858, 0.1197], ["Zr", 0.4913, 0.8344, 0.5464], ["O", 0.9089, 0.2917, 0.8756], ["O", 0.7229, 0.2153, 0.0157], ["O", 0.0792, 0.6536, 0.0929], ["Sc", 0.0229, 0.2372, 0.0127], ["Sc", 0.743, 0.6182, 0.1982], ["O", 0.3688, 0.6694, 0.1108], ["Sc", 0.154, 0.8442, 0.5222], ["Sc", 0.2149, 0.7361, 0.0157], ["Sc", 0.2317, 0.5678, 0.7509], ["Zr", 0.8686, 0.2058, 0.2617], ["O", 0.7638, 0.0585, 0.2349], ["Sc", 0.6034, 0.3778, 0.2883], ["O", 0.9057, 0.3357, 0.1254], ["O", 0.5563, 0.1984, 0.2618], ["Zr", 0.1401, 0.0054, 0.0958], ["Sc", 0.4731, 0.5176, 0.5261], ["Sc", 0.6135, 0.0389, 0.3503], ["O", 0.653, 0.8964, 0.4684], ["Sc", 0.7199, 0.0195, 0.6179], ["O", 0.3208, 0.8585, 0.6087], ["O", 0.8612, 0.8152, 0.9754], ["O", 0.0133, 0.8974, 0.1761], ["O", 0.0974, 0.3565, 0.3034], ["O", 0.29, 0.3119, 0.834], ["O", 0.6377, 0.1756, 0.7708], ["O", 0.1741, 0.6648, 0.5981], ["O", 0.7732, 0.3344, 0.3433], ["O", 0.3495, 0.5247, 0.3974], ["O", 0.9619, 0.7325, 0.771], ["O", 0.383, 0.5244, 0.8884], ["O", 0.9422, 0.0555, 0.9652], ["O", 0.7977, 0.4071, 0.597], ["O", 0.9096, 0.5702, 0.2825], ["Sc", 0.7027, 0.5778, 0.6848], ["O", 0.4564, 0.1676, 0.9711], ["O", 0.4416, 0.2276, 0.6581], ["Zr", 0.4918, 0.5292, 0.0405], ["Zr", 0.9692, 0.9025, 0.8442], ["O", 0.4323, 0.7839, 0.3717], ["O", 0.6008, 0.6955, 0.0859], ["O", 0.0078, 0.4714, 0.5203], ["O", 0.6548, 0.4596, 0.1293], ["O", 0.5365, 0.3584, 0.4584], ["O", 0.9983, 0.7619, 0.4563], ["O", 0.8585, 0.5493, 0.05], ["O", 0.0832, 0.938, 0.6935], ["O", 0.8124, 0.489, 0.8154], ["O", 0.2493, 0.7195, 0.8434], ["Sc", 0.0264, 0.7374, 0.2735], ["Sc", 0.6679, 0.281, 0.6136], ["O", 0.8683, 0.9534, 0.5387], ["O", 0.9613, 0.1733, 0.4156], ["O", 0.6974, 0.6974, 0.8208], ["O", 0.6531, 0.9516, 0.0241], ["Sc", 0.8352, 0.9164, 0.1243], ["O", 0.582, 0.4428, 0.6683], ["Sc", 0.8624, 0.65, 0.898], ["Sc", 0.7992, 0.1401, 0.8583], ["Zr", 0.4858, 0.8393, 0.0757], ["Sc", 0.3007, 0.2865, 0.0153], ["O", 0.4101, 0.3979, 0.1247], ["O", 0.5477, 0.6722, 0.5959], ["O", 0.2614, 0.266, 0.4716], ["O", 0.5019, 0.9669, 0.2083], ["Sc", 0.4406, 0.2093, 0.475], ["O", 0.1468, 0.0285, 0.4678], ["O", 0.0315, 0.1442, 0.1855], ["Zr", 0.1385, 0.1793, 0.3546], ["Sc", 0.9915, 0.0805, 0.5769], ["O", 0.0602, 0.4992, 0.7512]]}, "structure_after_r2scan": {"lattice_angstrom": [[10.992, 0.182, -0.163], [0.182, 11.083, 0.064], [-0.163, 0.064, 10.888]], "sites_fractional": [["Sc", 0.8513, 0.4966, 0.4359], ["O", 0.4782, 0.8547, 0.9061], ["O", 0.5718, 0.9333, 0.6842], ["Sc", 0.8307, 0.8073, 0.4509], ["Zr", 0.7624, 0.4029, 0.9848], ["O", 0.8282, 0.6547, 0.5612], ["O", 0.2527, 0.1153, 0.181], ["Zr", 0.0318, 0.4892, 0.1385], ["O", 0.5861, 0.4343, 0.9287], ["O", 0.3525, 0.481, 0.7236], ["O", 0.1197, 0.3625, 0.0269], ["O", 0.804, 0.9631, 0.7712], ["O", 0.8212, 0.1728, 0.6504], ["O", 0.6211, 0.141, 0.5015], ["Zr", 0.9496, 0.3845, 0.7111], ["Sc", 0.3304, 0.644, 0.2984], ["Zr", 0.3178, 0.9474, 0.2993], ["O", 0.4352, 0.0309, 0.4147], ["Sc", 0.6732, 0.856, 0.8557], ["Sc", 0.015, 0.6556, 0.6313], ["O", 0.6932, 0.5665, 0.3581], ["Sc", 0.4856, 0.0582, 0.8055], ["Sc", 0.5862, 0.1326, 0.0753], ["Zr", 0.4615, 0.3462, 0.8157], ["O", 0.1583, 0.1405, 0.9388], ["O", 0.2134, 0.8017, 0.3501], ["O", 0.3154, 0.0088, 0.7955], ["Sc", 0.171, 0.424, 0.4496], ["O", 0.1425, 0.8739, 0.9138], ["O", 0.8471, 0.793, 0.265], ["O", 0.1623, 0.6158, 0.2083], ["O", 0.0662, 0.2542, 0.6546], ["Sc", 0.2147, 0.1578, 0.7454], ["Sc", 0.2914, 0.8278, 0.7844], ["O", 0.2894, 0.8907, 0.1142], ["Zr", 0.5015, 0.8281, 0.5269], ["O", 0.89, 0.2822, 0.8659], ["O", 0.7431, 0.2167, 0.0328], ["O", 0.0623, 0.6061, 0.9906], ["Sc", 0.9995, 0.2256, 0.004], ["Sc", 0.7555, 0.6301, 0.2018], ["O", 0.3707, 0.6775, 0.1097], ["Sc", 0.1593, 0.874, 0.5234], ["Sc", 0.1915, 0.722, 0.0363], ["Sc", 0.2208, 0.5018, 0.8579], ["Zr", 0.8244, 0.2162, 0.2428], ["O", 0.7669, 0.0408, 0.2259], ["Sc", 0.6025, 0.4025, 0.3156], ["O", 0.9068, 0.3387, 0.1281], ["O", 0.6092, 0.2168, 0.247], ["Zr", 0.1373, 0.9994, 0.0572], ["Sc", 0.4429, 0.5108, 0.5738], ["Sc", 0.6086, 0.0443, 0.3362], ["O", 0.6623, 0.8979, 0.4559], ["Sc", 0.7208, 0.0139, 0.6032], ["O", 0.3359, 0.8481, 0.5925], ["O", 0.8096, 0.8126, 0.9938], ["O", 0.0466, 0.8554, 0.1403], ["O", 0.1152, 0.3717, 0.283], ["O", 0.265, 0.3087, 0.8334], ["O", 0.6189, 0.2076, 0.7713], ["O", 0.1348, 0.7864, 0.6836], ["O", 0.7768, 0.3382, 0.3687], ["O", 0.2972, 0.5477, 0.454], ["O", 0.9339, 0.749, 0.7689], ["O", 0.3619, 0.4335, 0.989], ["O", 0.9504, 0.0283, 0.9512], ["O", 0.7992, 0.4189, 0.6012], ["O", 0.9368, 0.5717, 0.2847], ["Sc", 0.7016, 0.5755, 0.6824], ["O", 0.4506, 0.1939, 0.9575], ["O", 0.3997, 0.1959, 0.6801], ["Zr", 0.4956, 0.5317, 0.075], ["Zr", 0.9956, 0.9122, 0.7921], ["O", 0.4414, 0.7953, 0.3427], ["O", 0.6024, 0.6938, 0.1014], ["O", 0.0199, 0.4852, 0.5302], ["O", 0.6623, 0.4551, 0.1443], ["O", 0.5116, 0.3577, 0.4768], ["O", 0.018, 0.7622, 0.4689], ["O", 0.8503, 0.5509, 0.0607], ["O", 0.0864, 0.0176, 0.67], ["O", 0.8234, 0.4954, 0.826], ["O", 0.278, 0.6715, 0.8823], ["Sc", 0.0419, 0.7354, 0.2879], ["Sc", 0.6696, 0.29, 0.6034], ["O", 0.8822, 0.9619, 0.5302], ["O", 0.9632, 0.182, 0.382], ["O", 0.696, 0.6882, 0.8169], ["O", 0.6398, 0.0243, 0.9377], ["Sc", 0.8695, 0.9208, 0.1207], ["O", 0.5789, 0.433, 0.6879], ["Sc", 0.873, 0.6559, 0.9096], ["Sc", 0.7756, 0.1291, 0.8554], ["Zr", 0.4751, 0.8288, 0.0833], ["Sc", 0.2805, 0.2645, 0.0131], ["O", 0.4473, 0.4941, 0.2461], ["O", 0.5443, 0.6611, 0.5829], ["O", 0.2514, 0.2563, 0.4493], ["O", 0.5128, 0.985, 0.1779], ["Sc", 0.4236, 0.1977, 0.4999], ["O", 0.1775, 0.0247, 0.404], ["O", 0.0141, 0.1158, 0.1601], ["Zr", 0.1331, 0.1852, 0.3101], ["Sc", 0.9691, 0.1221, 0.5593], ["O", 0.063, 0.5137, 0.7579]]}, "run_times": ["r²SCAN and HSE06 on the channel's crystal in our DFT code (8 atoms): 26 s on 16 vCPUs (Intel Xeon).", "melt, quench and vibrations of the glass with PET-MAD, 6 runs (106 atoms): 1,448 to 1,593 s each on 4 vCPUs (AMD EPYC, Intel Xeon).", "r²SCAN relaxation of the glass in our DFT code, 6 runs (106 atoms): 140 to 406 s each on 16 vCPUs (AMD EPYC, Intel Xeon).", "levels of the glass in our DFT code, once with HSE06 and twice with dielectric-dependent PBE0, 6 runs (106 atoms): 230 to 471 s each on 16 vCPUs (AMD EPYC, Intel Xeon).", "melt and quench of the insulator on the channel with PET-MAD, 10 runs (218 atoms): 555 to 1,508 s each on 16 vCPUs (AMD EPYC, Intel Xeon).", "r²SCAN relaxation of the stack in our DFT code, 10 runs (218 atoms): 106 to 323 s each on 16 vCPUs (AMD EPYC, Intel Xeon)."]}